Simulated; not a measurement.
{"formula": "NiTiO3", "space_group": "R-3", "property": "core-level binding energy in X-ray photoemission", "of": {"line": "Ti 2p3/2"}, "method": {"name": "HSE06 without the valence electrons' spin–orbit coupling, with a core electron taken out of one atom in a supercell of 80 atoms, and the valence electrons relaxed (ΔSCF)", "program": "dft", "known_error": "In our tests without moments, this calculation in HSE06 missed 25 measured lines of B to Ti by 0.45 eV on average, mostly on the low side."}, "notes": ["The spins were started in the crystal's antiferromagnetic order, but without its U.", "Counted from the valence band's top, an energy tells as much of that top as of the atom's charge, and a spectrum that is counted from the Fermi level would lie higher.", "The energies are the calculation's own, with no measured line to set their scale. In the supercell, the DFT code's search for a lower state of the electrons was off. Satellites, vibrations and surfaces are left out.", "The remaining notes are on the crystal's structure and ground state.", "In our tests on oxides of divalent Mn or Ni, the gap in r²SCAN with a U was mostly too narrow, by up to 1.8 eV.", "r²SCAN+U can choose the wrong magnetic order, or give one to a crystal that really has none."], "values": {"binding_energy_from_the_valence_band_top_eV": 455.08, "counted_from": "the valence band's top"}, "structure": {"cell": {"a": 5.042, "c": 13.798}, "sites": [["Ni", "6c", 0, 0, 0.1496], ["Ti", "6c", 0, 0, 0.356], ["O", "18f", 0.0157, 0.7015, 0.2533]], "relaxed_in": "r²SCAN+U (U = 2.4 eV on Ni and 1.4 eV on Ti)", "starting_structure": "a measured one from the Crystallography Open Database"}, "ground_state": {"method": "r²SCAN+U", "program": "dft", "energy_above_hull_meV_per_atom": 0, "magnetic_order": "antiferromagnetic"}, "notes_on_the_results": {"notes": ["The same calculation in plain r²SCAN gives 458.07 eV. Part of that difference is the core's own, and alike in all of the element's crystals.", "The hole leaves the supercell charged. The DFT code adds 0.37 eV for its periodic images, with the electrons' permittivity of 5.4 to 6.3 that it gives in PBEsol+U."]}, "run_times": {"this_property": ["HSE06 single point (20 atoms, 36 k-points, spin-polarised): 23 s on 16 vCPUs (AMD EPYC).", "PBEsol+U DFPT permittivity and Born charges with their ground state (20 atoms, 49 k-points, 128-point k-mesh for the field's response in a reduced basis, spin-polarised): 3.4 min on 16 vCPUs (AMD EPYC).", "pydefect, image-charge correction: 1 s on 4 vCPUs (AMD EPYC).", "HSE06 ΔSCF core-level binding energy from a ground state and a core-hole run (80 atoms, 9 k-points, spin-polarised): 1.7 h on 16 vCPUs (AMD EPYC).", "r²SCAN+U single point (20 atoms, 36 k-points, spin-polarised): 10 s on 4 vCPUs (AMD EPYC).", "r²SCAN single point (20 atoms, 36 k-points, spin-polarised): 10 s on 4 vCPUs (AMD EPYC).", "r²SCAN ΔSCF core-level binding energy from a ground state and a core-hole run (80 atoms, 9 k-points, spin-polarised): 1.9 min on 16 vCPUs (AMD EPYC).", "Together these used 29 vCPU-hours."]}}